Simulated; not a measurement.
{"formula": "Zr6MnCu", "space_group": "I4/mmm", "property": "magnetocrystalline anisotropy and orbital moments", "method": {"name": "r²SCAN with spin–orbit coupling, in the projected form, by second variation, summed by tetrahedra", "program": "dft", "known_error": "On 20 ferromagnetic metals in our tests, given their measured structures and orders, it had the measured easy direction for 16 and the anisotropy constant within a factor of two for 10, but another order can reverse its sign. r²SCAN has no unique form for spins that can tilt. On 60 random magnets with small cells, in the DFT code but with smearing, older PAW data and coarser k-meshes, the spin–orbit part in its multicollinear form, which we trust less, differed from the projected form's by a median of 21%, and had the other sign for 6. In the projected form, second variation came within 10% of self-consistent runs for 56 of the 58 of those that had both."}, "notes": ["The anisotropy is for 0 K, and includes the dipolar energy. We haven't tested the orbital moments against measurements.", "An element's sites are numbered as they come in the structure.", "The remaining notes are on the crystal's structure and ground state.", "r²SCAN can give a metal moments that are too large, or that the real one lacks, and can choose the wrong order."], "structure": {"cell": {"a": 4.685, "c": 14.938}, "sites": [["Zr", "4e", 0, 0, 0.2474], ["Zr", "8g", 0, 0.5, 0.1089], ["Mn", "2a", 0, 0, 0], ["Cu", "2b", 0, 0, 0.5]], "relaxed_in": "r²SCAN", "starting_structure": "a calculated one from the Alexandria database"}, "values": {"anisotropy_constant_MJ_per_m3": 0.17, "anisotropy_energy_meV_per_magnetic_atom": 0.17, "easy_axis": "c", "direction_is_clear_of_the_k_point_error": true, "spin_magnetisation_T": 0.16, "orbital_moments_μB": {"spins along c": {"Zr1": -0.002, "Zr2": -0.006, "Mn": 0.009, "Cu": -0.003}, "spins along a": {"Zr1": -0.002, "Zr2": -0.009, "Mn": -0.01, "Cu": 0.001}}}, "ground_state": {"method": "r²SCAN", "program": "dft", "energy_above_hull_meV_per_atom": 89, "magnetic_order": "ferromagnetic"}, "notes_on_the_results": {"notes": ["Spin–orbit coupling is added to the collinear state by second variation. In r²SCAN the spin moments within atomic spheres are Zr1 0.04, Zr2 −0.18, Mn 3.35, Cu −0.05 μB.", "The easy axis is c. Spins at right angles to it, along a, cost 0.170 meV per magnetic atom more, so K = 0.166 MJ/m³, to within about 0.019 from the k-points and how they are summed.", "In meV per magnetic atom, the energy along a less that along c is made of +0.175 from spin–orbit coupling in second variation with smearing, −0.001 from removing the smearing and −0.005 from the dipolar fields between the atoms (without a sample's shape). Half the change in each element's spin–orbit energy is Zr −0.139, Mn +0.350, Cu −0.030. That splits what two elements cause together equally between them, and would add up to the first part if second order were exact.", "Orbital moments are means over a site's atoms, projected on orthogonalised (Löwdin) atomic orbitals, in second variation, and positive where parallel to the atom's spin.", "The anisotropy field 2|K|/M would be 2.66 T and the hardness 2.92, but no field, magnetic hardness or energy product is given as a value where μ₀M is under 0.2 T.", "The dipolar part is summed over the spin density of the run without spin–orbit coupling. It leaves out each atom's field on itself, taking an atom to be all the points that lie nearest to it. With touching spheres as the atoms, it would be −0.003 meV per magnetic atom, in place of −0.005.", "In its projected form, r²SCAN sees the spin density only along the direction that is being tested, so a tilt of the spins away from that direction has no exchange field.", "The finest k-mesh has 1,944 points. The directions' energies are summed on it by tetrahedra, which have no smearing but converge more slowly with the k-mesh. The density, the spin and orbital moments and the elements' shares have a Gaussian smearing of 0.1 eV. The PAW data and the cutoff, of 528 eV, are the defaults of the DFT code."]}, "run_times": {"this_property": ["r²SCAN single point (8 atoms, 243 k-points, spin-polarised): 38 s on 4 vCPUs (Intel Xeon).", "NumPy and SciPy, dipolar sum over the spin density: 8 s on 4 vCPUs (Intel Xeon).", "r²SCAN single point with force-theorem magnetic anisotropy, continued from the converged state (8 atoms, 243 k-points, 1,944-point k-mesh for the non-self-consistent bands, spin-polarised): 5.2 min on 4 vCPUs (Intel Xeon).", "Together these used 24 vCPU-minutes."]}}